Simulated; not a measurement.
{"formula": "Rb2HoYSe4", "space_group": "P2/m", "property": "effective masses", "method": {"name": "r²SCAN+rVV10 without spin–orbit coupling or phonons, as the bare bands' conductivity masses, averaged over each edge's carriers at 300 K", "program": "Our DFT code and BoltzTraP2 26.3.1", "known_error": "We have no test with 4f electrons in the core, and in our tests against HSE06 with spin–orbit coupling, r²SCAN's mean masses were 8% off for the electrons of 12 semiconductors and 13% off for the holes of nine, which were mostly too light."}, "notes": ["A carrier's mass is the harmonic mean over directions.", "The distance to the next band is the least at one k-point, among the states within 0.1 eV of the edge.", "Real 4f levels, which are left out, can lie within the gap, and then take the place of a band edge.", "Spin–orbit coupling splits a degenerate valence top, and can make the holes' density-of-states mass lighter.", "Coordinates of k are in the reciprocal axes of the conventional cell.", "The remaining notes are on the crystal's structure and ground state.", "Ho is calculated as trivalent, with its 4f electrons held in the core, so their moment and levels are left out. Its PAW file is pslibrary's, regenerated with an added f projector that was set by agreement with VASP.", "The gap in r²SCAN+rVV10 is usually too narrow, but the 4f levels that are left out, above all Pr's and Tb's, can really lie inside a wide gap, and make the real one narrower still."], "values": {"electron_mass_mₑ": 0.54, "electron_masses_by_direction_mₑ": {"along b": 0.48, "at 4° from a": 0.49, "at 4° from the normal to the ab plane": 0.7}, "electron_density_of_states_mass_mₑ": 1.2, "effective_density_of_conduction_states_at_300_K_per_cm3": 3.2e+19, "conduction_bottom_at": "zone-boundary point k = (0.5, 0.5, −0.5)", "distance_to_the_next_conduction_band_eV": 0.01, "hole_mass_mₑ": 0.72, "hole_masses_by_direction_mₑ": {"along b": 0.51, "along a": 0.51, "normal to the ab plane": 3.5}, "hole_density_of_states_mass_mₑ": 1.4, "effective_density_of_valence_states_at_300_K_per_cm3": 4.3e+19, "valence_top_at": "Γ", "distance_to_the_next_valence_band_eV": 0.0}, "structure": {"cell": {"a": 7.247, "b": 4.184, "c": 8.255, "beta": 107.01}, "sites": [["Rb", "1a", 0, 0, 0], ["Rb", "1e", 0.5, 0.5, 0], ["Ho", "1f", 0, 0.5, 0.5], ["Y", "1g", 0.5, 0, 0.5], ["Se", "2m", 0.2307, 0, 0.6967], ["Se", "2n", 0.2659, 0.5, 0.3026]], "relaxed_in": "r²SCAN+rVV10", "starting_structure": "a calculated one from the Alexandria database"}, "ground_state": {"method": "r²SCAN+rVV10", "program": "our DFT code", "energy_above_hull_meV_per_atom": 0, "magnetic_order_without_4f_moments": "none"}, "notes_on_the_results": {"notes": ["The conduction band comes within 0.02 eV of its bottom at Γ too.", "Two bands meet at the valence top, to within 5 meV."]}, "run_times": {"this_property": ["Our DFT code, r²SCAN+rVV10 single point with band energies (8 atoms, 36 k-points, bands at 64 k-points): 18 s on 4 vCPUs (Intel Xeon).", "Our DFT code, r²SCAN+rVV10 single point with band energies, 5 runs (8 atoms, 36 k-points): from 8 s (bands at 135 k-points) to 15 s (bands at 320 k-points) on 16 vCPUs (Intel Xeon), summing to 64 s.", "BoltzTraP2, band interpolation and Boltzmann transport (8 atoms, 5 bands, 701 irreducible k-points): 24 s on 4 vCPUs (Intel Xeon).", "Together these used 20 vCPU-minutes."]}}